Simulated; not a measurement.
{"formula": "LaIrPtSn2", "space_group": "P4/nmm", "property": "relaxed structure and formation energy", "method": {"name": "r²SCAN", "program": "our DFT code", "known_error": "On alloys and other crystals with few anions or none in our tests, it missed measured formation enthalpies by 0.05 eV per atom and volumes by 1.5% on average. Its competing phases and elements may have used any of our builds. Put on one zero, their energies agreed within 0.13 meV per atom in nine of ten, but about one magnetic run in fifty ended in another state."}, "notes": ["A learned potential took the relaxation's first steps, and DFT finished it. No distortion of lower symmetry was looked for, except any that an order of spins or orbitals brings, so the crystal may be unstable against one.", "The values with spin–orbit coupling rest on a further run, with no atom moved. All the others leave it out. In our tests on six compounds, our DFT code and VASP differed by 0.01 eV per atom on average in the coupling's effect on the formation energy.", "The hull is built from a list of measured and predicted phases of these elements, in the same method. Most of those were relaxed by a learned potential and then loosely by DFT, which in a few left the potential's cell as it was.", "In our tests the cohesive energies of 22 transition metals missed by 0.4 eV per atom on average, and a compound carries its elements' errors in proportion.", "The states at the Fermi level are averaged over about 0.1 eV.", "A label such as Sn1 counts that element's sites, in the structure's order.", "The formation energy is relative to double hcp La, fcc Ir, fcc Pt and grey Sn.", "r²SCAN puts grey tin, the reference for Sn, about 0.1 eV per atom too far below white tin, the metal (against the real difference in Mehl et al., arXiv:2010.07168). So a metal's formation energy can be about 0.1 eV too high for each Sn atom, as our fit to measured intermetallics also finds, with a wide scatter. That changes its energy above the hull only where elemental Sn is a competing phase."], "structure": {"origin_choice": 2, "cell": {"a": 4.617, "c": 10.533}, "sites": [["La", "2c", 0.25, 0.25, 0.2504], ["Ir", "2c", 0.25, 0.25, 0.6273], ["Pt", "2a", 0.75, 0.25, 0], ["Sn", "2b", 0.75, 0.25, 0.5], ["Sn", "2c", 0.25, 0.25, 0.8714]], "relaxed_in": "r²SCAN", "before_relaxation": {"source": "a calculated one from the Open Quantum Materials Database", "space_group": "P4/nmm", "origin_choice": 2, "cell": {"a": 4.643, "c": 10.583}, "sites": [["La", "2c", 0.25, 0.25, 0.2509], ["Ir", "2c", 0.25, 0.25, 0.6272], ["Pt", "2a", 0.75, 0.25, 0], ["Sn", "2b", 0.75, 0.25, 0.5], ["Sn", "2c", 0.25, 0.25, 0.8713]]}}, "values": {"formation_energy_eV_per_atom": -0.819, "energy_above_hull_meV_per_atom": 23, "cohesive_energy_eV_per_atom": 5.47, "band_gap_eV": 0.0, "states_at_fermi_level_per_eV_per_atom": 0.56, "unenhanced_sommerfeld_coefficient_mJ_per_K2_per_mol_of_atoms": 1.32, "density_g_per_cm3": 11.3, "volume_Å3_per_atom": 22.45, "magnetic_order": "none", "formation_energy_with_spin_orbit_eV_per_atom": -0.797, "band_gap_with_spin_orbit_eV": 0.0, "states_at_fermi_level_with_spin_orbit_per_eV_per_atom": 0.6, "dimensions_of_bonding": 3, "is_polar": false, "nearest_neighbours_Å": {"Ir–Sn": 2.57, "Pt–Sn": 2.68, "La–Sn": 3.5}, "neighbours": {"La": "8 Sn (4 at 3.50 and 4 at 3.51 Å), 4 Pt at 3.50 Å and 4 Ir at 3.51 Å [1 more Sn at 3.99 Å]", "Ir": "5 Sn (1 at 2.57 and 4 at 2.67 Å) and 4 La at 3.51 Å", "Pt": "4 Sn at 2.68 Å, 4 Pt at 3.26 Å and 4 La at 3.50 Å", "Sn1": "4 Ir at 2.67 Å, 4 Sn at 3.26 Å and 4 La at 3.50 Å [distorted cuboctahedron]", "Sn2": "1 Ir at 2.57 Å, 4 Pt at 2.68 Å and 4 La at 3.51 Å [1 more La at 3.99 Å]"}, "lowest_mixture_of_other_formulas": [{"formula": "LaIr2Sn2", "space_group": "P4/nmm", "share_of_atoms": 0.5, "formation_energy_eV_per_atom": -0.68, "structure_is_by_analogy": true}, {"formula": "LaPt2Sn2", "space_group": "P2_1/c", "share_of_atoms": 0.5, "formation_energy_eV_per_atom": -0.991, "structure_is_by_analogy": true}], "energy_above_that_mixture_meV_per_atom": 16}, "notes_on_the_results": {"notes": ["The crystal lies 23 meV per atom above another structure of this formula, one from our own calculations in space group P4/nmm too but with its atoms arranged differently. That structure has a formation energy of −0.842 eV per atom and 22.2 Å³ per atom, and is listed with 10 atoms in its primitive cell. On its own mesh of k-points, that structure's gap is zero in r²SCAN.", "No lower state came from starting with parallel or opposed spins."]}, "run_times": {"relaxation_and_ground_state": ["The learned potential PET-MAD, first guess at the structure, which DFT may not use (10 atoms): 11 s on 4 vCPUs (AMD EPYC).", "Our DFT code, r²SCAN single point, 9 runs: from 10 s (10 atoms, 144 k-points, light settings) to 31 s (20 atoms, 72 k-points, spin-polarised, light settings) on 4 vCPUs (AMD EPYC), summing to 3.0 min.", "Our DFT code, r²SCAN single point, 2 runs (20 atoms, 72 k-points, spin-polarised, light settings): 18 to 24 s each on 16 vCPUs (AMD EPYC).", "Our DFT code, r²SCAN relaxation, 2 runs (10 atoms): 12 s (192 k-points, 6 steps) and 14 s (384 k-points, 5 steps) on 16 vCPUs (AMD EPYC).", "Our DFT code, r²SCAN single point with band energies (10 atoms, 196 k-points, bands at 121 k-points): 11 s on 16 vCPUs (AMD EPYC).", "Our DFT code, r²SCAN single point with density of states (10 atoms, 147 k-points, 1,176-point k-mesh for the density of states): 9 s on 16 vCPUs (AMD EPYC).", "Our DFT code, r²SCAN+SOC single point with density of states (10 atoms, 147 k-points, 1,176-point k-mesh for the density of states): 36 s on 16 vCPUs (AMD EPYC).", "Together these used 46 vCPU-minutes."]}}